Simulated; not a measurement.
{"formula": "U3F12·H2O", "space_group": "Cm", "property": "orbital make-up of the electronic states", "method": {"name": "r²SCAN+U (U = 1 eV on uranium), with Löwdin's projections of the states", "program": "dft", "known_error": "We haven't tested it with a U on an f shell, and without a U another choice of orbitals often changes a share by 10 to 60% of itself, and typically moves a centre by 0.1 eV, or by 0.3 for an early metal's d and 0.7 for a metal's p."}, "notes": ["The DFT code projects the states on free atoms' orbitals, made orthogonal by Löwdin's method, and our own script averages over energy, so counts and shares are approximate.", "A shell's centre is the mean energy of the middle 80% of its filled states, over all its element's atoms, and its marks are the means around their 10% and 90% points. Its count includes its share of the bonds, so a formally empty shell has one too.", "What a shell has below the lowest energy that is counted, as in the 2s bands of N, O and F, is left out, so its count can be short.", "Energies are from the valence-band top, and states are counted down to −12 eV. A shell may have gaps between its marks, so its centre is a mean and needn't be a level. Weight in a distant band can pull a mark far out, and the centre too.", "The U lowers the filled states of the shell that it acts on and raises the empty ones, so these figures depend on its size.", "In reality the 5f states of U are much changed by spin–orbit coupling and by correlation, which are left out, so their figures are only a rough guide.", "The shares of the highest filled and the lowest empty state are means over any states that are degenerate with them. Those within 0.3 eV can differ, since a flatter band nearby can outweigh that state.", "The rest of the states lies in shells that aren't named, such as most elements' outer s, or in no orbital, as between the atoms. Most metals' empty p shells aren't projected on, so their neighbours' counts and shares take in part of that weight.", "The d shell of U is wide enough to take in part of the neighbours' states, so its weight in the filled states can be too high.", "The remaining notes are on the crystal's structure and ground state.", "The ground state's moments on uranium are the spins alone, without the orbital moments that spin–orbit coupling brings. The real moments on uranium, and their order, may be quite different, or they may vanish.", "In our tests on UO₂, CeO₂ and CeF₃, the gap in r²SCAN+U was about 1 to 3 eV too narrow (against the measured gaps in Chen and Kaltsoyannis, J. Phys. Chem. C 126, 11426, 2022; Lukens et al., Chemical Science, 2023; and Itoh et al., Journal of Luminescence, 2009).", "With spin–orbit coupling a gap in r²SCAN+U is usually too narrow, so it needn't be nearer the real one than the gap without.", "r²SCAN+U can choose the wrong magnetic order, or give one to a crystal that really has none."], "caution": "The crystal's structure or ground state is in some doubt; see the notes after the results.", "values": {"filled_shells": {"U 6d": {"electrons_per_atom": 1.1, "centre_eV": -5.7, "lower_mark_eV": -6.4, "upper_mark_eV": -4.4}, "U 5f": {"electrons_per_atom": 2.5, "centre_eV": -1.12, "lower_mark_eV": -5.0, "upper_mark_eV": -0.1}, "O 2p": {"electrons_per_atom": 4.9, "centre_eV": -4.9, "lower_mark_eV": -8.4, "upper_mark_eV": -2.1}, "H 1s": {"electrons_per_atom": 0.3, "centre_eV": -7.96, "lower_mark_eV": -8.4, "upper_mark_eV": -5.4}, "F 2p": {"electrons_per_atom": 5.4, "centre_eV": -4.59, "lower_mark_eV": -6.1, "upper_mark_eV": -3.5}}, "shares_within_0.3_eV_of_the_valence_band_top_percent": {"U 5f": 91, "F 2p": 7, "the rest": 1}, "shares_within_0.3_eV_of_the_conduction_band_bottom_percent": {"U 5f": 94, "F 2p": 4, "U 6d": 1, "the rest": 1}, "shares_of_the_highest_filled_state_percent": {"U 5f": 88, "F 2p": 10, "O 2p": 1, "the rest": 1}, "shares_of_the_lowest_empty_state_percent": {"U 5f": 97, "F 2p": 2, "U 6d": 1, "the rest": 1}, "other_spins_edge_below_the_valence_band_top_eV": 2.09, "other_spins_edge_above_the_conduction_band_bottom_eV": 1.04, "top_and_bottom_have_opposite_spins": false}, "structure": {"cell": {"a": 12.227, "b": 11.832, "c": 8.546, "beta": 128.94}, "sites": [["U", "2a", 0, 0, 0], ["U", "2a", 0.3757, 0, 0.6792], ["U", "4b", 0.1053, 0.3108, 0.5127], ["U", "4b", 0.2383, 0.3282, 0.1197], ["O", "2a", 0.0134, 0, 0.7247], ["O", "2a", 0.3279, 0, 0.9234], ["H", "4b", 0.3461, 0.0659, 1.0044], ["H", "4b", 0.4919, 0.4345, 0.6411], ["F", "2a", 0.1908, 0, 0.336], ["F", "2a", 0.5866, 0, 0.4375], ["F", "2a", 0.6615, 0, 0.9022], ["F", "2a", 0.7676, 0, 0.266], ["F", "4b", 0.0074, 0.3632, 0.9274], ["F", "4b", 0.1263, 0.1513, 0.0501], ["F", "4b", 0.1805, 0.3063, 0.3321], ["F", "4b", 0.1763, 0.2644, 0.8279], ["F", "4b", 0.2303, 0.1468, 0.6053], ["F", "4b", 0.3224, 0.3836, 0.7483], ["F", "4b", 0.3949, 0.1759, 0.1981], ["F", "4b", 0.4229, 0.3868, 0.131], ["F", "4b", 0.449, 0.1157, 0.5538], ["F", "4b", 0.4506, 0.328, 0.4542]], "relaxed_in": "r²SCAN+U (U = 1 eV on uranium)", "starting_structure": "a measured one from the Crystallography Open Database"}, "ground_state": {"method": "r²SCAN+U", "program": "dft", "energy_above_hull_meV_per_atom": 0, "magnetic_order": "ferromagnetic", "kind_of_order_is_decided_in_this_method": false}, "notes_on_the_results": {"notes": ["The remaining notes are on the crystal's structure and ground state.", "The magnetic order is undecided, since the lowest states are too close to rank with confidence.", "The gap depends on the order: in r²SCAN+U and on the same k-points, another state, with a net moment of 4.0 μB per formula unit, has a gap that is 0.06 eV wider.", "The electrons with a U may settle in several states, and this is the lowest that a search found in this cell.", "The ground state's band edges weren't searched for again with spin–orbit coupling, so its gap with that may be too wide."]}, "run_times": {"this_property": ["r²SCAN+U single point with density of states (36 atoms, 4×4×4 k-mesh, 576-point k-mesh for the density of states, spin-polarised): 9.9 min on 16 vCPUs (AMD EPYC)."]}}